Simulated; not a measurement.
{"formula": "K3Li2VF8", "space_group": "P-3m1", "property": "effective masses", "method": {"name": "r²SCAN+U without spin–orbit coupling or phonons, as the bare bands' conductivity masses, averaged over each edge's carriers at 300 K", "program": "The DFT code and BoltzTraP2 26.3.1"}, "notes": ["A carrier's mass is the harmonic mean over directions.", "The distance to the next band is the least at one k-point, among the states within 0.1 eV of the edge.", "A density-of-states mass is that of one band with both spins which would hold as many carriers.", "The moments are held in their order, which a real crystal may have lost at 300 K. Another order, even of nearly the same energy, can halve or double a heavy mass.", "Values are capped at 50 mₑ. A heavier mass is only rough, and the interpolation's noise can make it far too light.", "These masses can depend strongly on the U, and with the same U two codes differed by a quarter in one of our tests. Real carriers in such a crystal may hop as small polarons, which are left out.", "The remaining notes are on the crystal's structure and ground state.", "In our tests on five chlorides and bromides, the gap in r²SCAN with a U was up to 1.5 eV too narrow. We have tested no fluoride, whose gap may be several eV too narrow.", "r²SCAN+U can choose the wrong magnetic order, or give one to a crystal that really has none."], "caution": "Some of these results are doubtful; see the notes after them.", "values": {"electron_mass_mₑ": 30, "electron_masses_by_direction_mₑ": {"in the ab plane": 20, "along c": "over 50"}, "electron_density_of_states_mass_mₑ": 10, "effective_density_of_conduction_states_at_300_K_per_cm3": 8.1e+20, "conduction_bottom_at": "Γ", "distance_to_the_next_conduction_band_of_its_spin_eV": 2.31, "distance_to_the_conduction_bottom_of_the_other_spin_eV": 1.25, "hole_mass_mₑ": 23, "hole_masses_by_direction_mₑ": {"in the ab plane": 16, "along c": "over 50"}, "hole_density_of_states_mass_mₑ": 16, "effective_density_of_valence_states_at_300_K_per_cm3": 1.6e+21, "valence_top_at": "L", "distance_to_the_next_valence_band_of_its_spin_eV": 0.0, "distance_to_the_valence_top_of_the_other_spin_eV": 1.33}, "structure": {"cell": {"a": 5.605, "c": 7.405}, "sites": [["K", "1a", 0, 0, 0], ["K", "2d", "1/3", "2/3", 0.3355], ["Li", "2d", "1/3", "2/3", 0.7782], ["V", "1b", 0, 0, 0.5], ["F", "2d", "1/3", "2/3", 0.0097], ["F", "6i", 0.1619, 0.8381, 0.6536]], "relaxed_in": "r²SCAN+U (U = 1 eV on V)", "starting_structure": "a calculated one from the Alexandria database"}, "ground_state": {"method": "r²SCAN+U", "program": "dft", "energy_above_hull_meV_per_atom": 71, "magnetic_order": "ferromagnetic", "kind_of_order_is_decided_in_this_method": false}, "notes_on_the_results": {"notes": ["Electrons, whose edge lies at Γ: 19.8 mₑ in the ab plane and 5700 along c, with a harmonic mean of 29.7. Their density-of-states mass, that of one band with both spins which would hold as many carriers as all their valleys do, is 10.1 mₑ. At the edge's own wavevector, the next band of its spin lies 2.53 eV higher. Among the states within 0.1 eV of the edge, that vertical distance falls to about 2.31 eV. The other spin's edge lies about 1.25 eV higher.", "Holes, whose edge lies at L: 15.8 mₑ in the ab plane and 1200 along c, with a harmonic mean of 23.5. Their density-of-states mass, that of one band with both spins which would hold as many carriers as all their valleys do, is 16.1 mₑ. At the edge's own wavevector, the next band of its spin lies 0.12 eV lower. Among the states within 0.1 eV of the edge, that vertical distance falls to zero. The other spin's edge lies about 1.33 eV lower.", "The gap of these bands, 1.79 eV, is well under HSE06's, 3.62, but HSE06 can overstate the gaps of such compounds, so either may be the nearer.", "The remaining notes are on the crystal's structure and ground state.", "The magnetic order is undecided, since the lowest states are too close to rank with confidence.", "The gap depends on the order: in r²SCAN+U and on the same k-points, another state, with opposed spins and no net moment, has a gap that is 0.07 eV wider."], "on_the_method": {"known_error": "We have no test on magnets or on bands as narrow as its electrons' and holes', whose masses depend strongly on the functional and the U, and whose real carriers often hop as small polarons."}}, "run_times": {"this_property": ["r²SCAN+U single point with band energies, 4 runs (14 atoms, 288 k-points, spin-polarised): from 8 s (bands at 38 k-points) to 41 s (bands at 320 k-points) on 16 vCPUs, summing to 1.8 min.", "BoltzTraP2, band interpolation and Boltzmann transport (14 atoms, 3 bands, 88 irreducible k-points): 3 s on 4 vCPUs (AMD EPYC).", "Together these used 29 vCPU-minutes."]}}